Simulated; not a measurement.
{"formula": "Ta5Nb4Pd2", "space_group": "C2/m", "property": "plasma frequency and Fermi velocity", "method": {"name": "r²SCAN", "program": "The DFT code and BoltzTraP2 26.3.1", "known_error": "In our tests on 28 metals, its plasma frequencies missed the measured ones by 13% in the median and were mostly too high, most of all in the magnets Fe and FeSn, at 1.7 and 2.6 times the measured."}, "notes": ["BoltzTraP2 interpolated the bands from 2360 irreducible k-points. The sums over the Fermi surface are at 300 K, without spin–orbit coupling. The plasma frequency is Drude's, unscreened. All electrons are taken to have one mean free path λ, which isn't calculated. Correlations that make electrons heavier are left out."], "structure": {"cell": {"a": 17.04, "b": 3.284, "c": 7.162, "beta": 106.49}, "sites": [["Ta", "2a", 0, 0, 0], ["Ta", "4i", 0.2735, 0, 0.366], ["Ta", "4i", 0.3639, 0, 0.8279], ["Nb", "4i", 0.1818, 0, 0.9032], ["Nb", "4i", 0.4569, 0, 0.2809], ["Pd", "4i", 0.0997, 0, 0.4456]], "relaxed_in": "r²SCAN", "starting_structure": "a calculated one from the Alexandria database"}, "values": {"plasma_frequency_eV": 3.84, "rms_fermi_velocity_1e5_m_per_s": 3.7, "resistivity_times_mean_free_path_1e-16_ohm_m2": 13.5, "lowest_plasma_frequency_eV": 3.18, "highest_plasma_frequency_eV": 4.38, "resistivity_times_mean_free_path_along_best_axis_1e-16_ohm_m2": 10.8, "resistivity_times_mean_free_path_along_worst_axis_1e-16_ohm_m2": 17.8}, "ground_state": {"method": "r²SCAN", "program": "dft", "energy_above_hull_meV_per_atom": 53, "magnetic_order": "none"}, "notes_on_the_results": {"notes": ["The plasma frequency is 4.38 eV along b, 3.87 at 4° from c and 3.18 at 4° from the normal to the bc plane, with a root mean square of 3.84. On their own k-mesh, these sums have 0.72 states per eV and atom at the Fermi level.", "The resistivity times λ is 10.8 × 10⁻¹⁶ Ω m² along b, 13.7 at 10° from c and 17.8 at 10° from the normal to the bc plane, with a harmonic mean of 13.5."]}, "run_times": {"this_property": ["r²SCAN single point with band energies, 9 runs (11 atoms, 240 k-points): from 11 s (bands at 112 k-points) to 35 s (bands at 854 k-points) on 16 vCPUs (AMD EPYC), summing to 3.5 min.", "BoltzTraP2, band interpolation and Boltzmann transport, 4 runs (11 atoms, 10 bands): from 4 s (112 irreducible k-points) to 32 s (2,360 irreducible k-points) on 4 vCPUs (AMD EPYC), summing to 47 s.", "Together these used 59 vCPU-minutes."]}}